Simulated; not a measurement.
{"formula": "Sr2WO5", "space_group": "Pnma", "property": "dielectric response", "method": {"name": "r²SCAN perturbation theory, at 0 K", "program": "dft", "known_error": "In our tests against measurements, in r²SCAN, electronic permittivities under 5, in transition metals' compounds, were typically 10% off (4 crystals)."}, "notes": ["The indices and the reflectance, at normal incidence, hold well below the gap and above the vibrations, and the polarisability is by Clausius and Mossotti's relation. A single permittivity is a mean over directions, and the single index and the reflectance follow from the mean electronic permittivity. The principal indices are listed lowest first, and the birefringence is their spread.", "Tensors have x along a and y in the plane of a and b, and a Born tensor is that of the atom at its site's listed position, with a row for each direction of the field. An element's sites are numbered in the structure's order.", "The listed frequencies are harmonic, at Γ and transverse, with each degenerate set given once, and a negative one is imaginary. Stability away from Γ wasn't calculated.", "The values leave out spin–orbit coupling.", "The remaining notes are on the crystal's structure and ground state.", "A real form can lie above another if it is made at high pressure or temperature. DFT can also misrank two forms, as r²SCAN puts rutile above anatase, and hcp Co above bcc.", "In a wide-gap oxide of Ti, V, Nb, Ta, Mo or W, the gap in r²SCAN is typically 0 to 15% below the measured edge of absorption, by our tests."], "values": {"static_permittivity": null, "electronic_permittivity": 4.09, "ionic_permittivity": null, "refractive_index": 2.02, "principal_refractive_indices": [1.993, 2.011, 2.064], "birefringence": 0.071, "reflectance_below_the_gap": 0.114, "electronic_polarisability_Å3_per_formula_unit": 13.3, "static_permittivity_tensor": null, "electronic_permittivity_tensor": [[3.97, 0, 0], [0, 4.26, 0], [0, 0, 4.04]], "born_charges_e": [{"site": "Sr1", "mean": 2.74, "tensor": [[2.29, 0, 0.03], [0, 2.72, 0], [0.26, 0, 3.2]]}, {"site": "Sr2", "mean": 2.56, "tensor": [[2.78, 0, -0.41], [0, 2.48, 0], [-0.33, 0, 2.43]]}, {"site": "W", "mean": 6.79, "tensor": [[6.51, 0, -0.1], [0, 7.68, 0], [0.03, 0, 6.17]]}, {"site": "O1", "mean": -2.77, "tensor": [[-2.85, 1.38, -0.74], [1.89, -3.67, 0.88], [-0.7, 0.6, -1.78]]}, {"site": "O2", "mean": -2.5, "tensor": [[-2.09, 0, -1.06], [0, -1.86, 0], [-0.54, 0, -3.56]]}, {"site": "O3", "mean": -2.25, "tensor": [[-1.97, 0, -0.64], [0, -1.59, 0], [-0.9, 0, -3.21]]}, {"site": "O4", "mean": -2.28, "tensor": [[-2.34, -1.01, 0.45], [-0.9, -2.88, 0.35], [0.48, 0.45, -1.62]]}], "infrared_active_frequencies_cm-1": [-44, 51, 64, 67, 72, 73, 81, 116, 125, 131, 142, 144, 154, 154, 168, 181, 189, 204, 286, 287, 288, 319, 332, 355, 391, 442, 452, 461, 471, 477, 556, 556, 570, 620, 695, 700, 729, 734, 868, 871], "permittivity_that_each_adds": null, "other_optical_frequencies_cm-1": [-74, 64, 66, 69, 77, 78, 80, 86, 91, 94, 95, 104, 119, 130, 133, 133, 134, 146, 153, 155, 163, 167, 168, 173, 194, 206, 215, 240, 248, 276, 277, 283, 328, 328, 336, 351, 359, 367, 409, 429, 433, 435, 448, 559, 575, 576, 690, 701, 708, 709, 752, 845, 850], "highest_polar_longitudinal_frequency_cm-1": 874}, "structure": {"cell": {"a": 7.209, "b": 5.548, "c": 10.945}, "sites": [["Sr", "4c", 0.0211, 0.25, 0.2166], ["Sr", "4c", 0.3172, 0.25, 0.9149], ["W", "4c", 0.3124, 0.25, 0.5644], ["O", "4a", 0, 0, 0], ["O", "4c", 0.2271, 0.25, 0.3955], ["O", "4c", 0.4594, 0.25, 0.7042], ["O", "8d", 0.1604, 0.0021, 0.61]], "relaxed_in": "r²SCAN", "starting_structure": "a calculated one from the Materials Project"}, "ground_state": {"method": "r²SCAN", "program": "dft", "energy_above_hull_meV_per_atom": 13, "magnetic_order": "none"}, "notes_on_the_results": {"notes": ["The static permittivity is too unsure to count as a result. A vibration at Γ is imaginary, at 74i cm⁻¹, so in r²SCAN the crystal would distort, unless zero-point motion or heat holds it. The ions' response holds only at a minimum. Moving the atoms along the vibration at 74i cm⁻¹ would lower the space group to P2_12_12_1. From the electrons and the real vibrations alone, the static permittivity would be 35.5 along a, 141 along b and 15.9 along c, with a mean of 64.0.", "The lowest optical vibration's kinetic energy is 97% O, and the highest one's 99% O.", "By site, the lowest vibration's kinetic energy is 39% O4, 37% O1 and 19% O3.", "The structure's symmetry forbids piezoelectricity.", "The remaining notes are on the crystal's structure and ground state.", "The crystal lies 13 meV per atom above another structure of this formula, one from our own calculations in space group C2/m."]}, "run_times": {"this_property": ["r²SCAN DFPT Γ-point phonons, permittivity and Born charges with their ground state (32 atoms, 24 k-points, 96-point k-mesh for the field's response in a reduced basis): 11 min on 16 vCPUs (AMD EPYC)."]}}